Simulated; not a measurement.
{"material": "amorphous Ge₁₅Sb₁₀Te₇₅", "family": "selector and phase-change alloys", "design": {"base": "Te", "second": "Sb", "second_percent": 10, "third": "Ge", "third_percent": 15, "fourth": null, "fourth_percent": 0}, "nominal_atomic_percent": {"Ge": 15.0, "Sb": 10.0, "Te": 75.0}, "method": "One cell of this glass, which learned potentials quenched from the melt and DFT then relaxed. One cell's values scatter about the glass's. The melts were cooled under a load, which was chosen to bring six trial glasses near their measured densities. So fast a quench leaves more disorder than a real glass has, and the composition may really crystallise or unmix. VASP then calculated the cells in r²SCAN+rVV10 at one k-point, without spin. A cell counts as relaxed if no force is over 0.15 eV/Å. A learned potential proposes how the ions follow a strain or a field, and directions in which it slides are pinned. That can leave one cell's modulus a fifth too high. The moduli are Voigt's averages, an upper bound. Neighbours are counted within 0.4 Å of the sum of their covalent radii but not across four-membered rings, and their means are over the atoms. The mean bond length averages each kind of bond's median. The formation energy is from the elements' crystals and molecules, whose runs had their own cutoff and k-meshes, with no correction. The electrons' responses are plain r²SCAN's. The spectrum is of independent electrons on a finer mesh, with the empty bands raised by HSE06's shift. Tauc's line is fitted where α is 100,000 to 400,000 per cm. The index is at 1550 nm, from that spectrum alone. The index leaves out the defects' absorption, below the Tauc gap or under 0.25 eV in r²SCAN. A nearly gapless cell's index can be a fifth from the others'.", "check_against_measurements": {"summary": "Against measurements on chalcogenide films and glasses, this method's mean error, and its root-mean-square error in a change, were: density 3% low and 4% (32 cases, and 1 with no value); Young's modulus 14% low and 20% (32 cases); index 7% high and 11% (18 cases); dielectric constant κ 4% high and 24% (8 cases, and 2 with no value); Tauc gap 22% low and 29% (27 cases). Over amorphous materials of all sorts, they were 1% high and 2% for 50 bond lengths, and 1% high and 13% for 53 coordination numbers. Between like materials the Tauc gap did no better than predicting no change. There were too few cases to judge dielectric constant κ. No formation energy or thermal conductivity was compared.", "properties": {"density": {"bar": "met", "least_change_taken_as_resolved": "10%"}, "Young's modulus": {"bar": "missed, with an error in a change of 20%, against a bar of 13% and 44% for predicting no change", "least_change_taken_as_resolved": "22%"}, "refractive index": {"bar": "missed, with an error in a change of 11%, against a bar of 3.5% and 22% for predicting no change", "least_change_taken_as_resolved": "13%"}, "mean bond length": {"bar": "missed, with an error in a change of 2.7% among films, against a bar of 2% and 22% for predicting no change", "least_change_taken_as_resolved": "4%"}, "mean coordination number": {"bar": "missed, with an error in a change of 13% (15% among films), against a bar of 10% and 69% for predicting no change", "least_change_taken_as_resolved": "17%"}}, "failed": {"Tauc gap, between like materials": "an error in a change of 29%, against a bar of 9% and 24% for predicting no change"}}, "atoms_in_the_cell": {"Ge": 15, "Sb": 10, "Te": 75}, "density_g_per_cm3": 5.678, "youngs_modulus_gpa": 24.176, "mean_coordination": 2.58, "mean_bond_length_angstrom": 2.782, "formation_energy_ev_per_atom": 0.048, "bulk_modulus_gpa": 18.924, "shear_modulus_gpa": 9.392, "failures": [], "structure_from_the_learned_potential": {"cubic_cell_side_angstrom": 15.082, "positions_angstrom": {"Ge": [[8.786, 4.048, 10.884], [11.661, 12.189, 2.915], [9.858, 13.769, 6.982], [11.98, 3.615, 3.315], [1.383, 3.324, 11.347], [1.957, 10.596, 13.577], [6.1, 13.376, 3.814], [12.806, 13.56, 9.653], [0.448, 0.048, 8.079], [12.982, 5.742, 5.961], [4.548, 14.206, 0.376], [5.557, 11.25, 12.088], [4.491, 10.445, 8.444], [0.574, 11.466, 9.369], [6.597, 9.196, 8.989]], "Sb": [[4.773, 1.848, 3.606], [13.447, 12.182, 6.128], [6.404, 9.218, 4.96], [5.957, 10.201, 1.033], [6.899, 3.974, 0.076], [13.435, 9.874, 14.305], [9.704, 10.954, 14.956], [3.507, 5.185, 13.828], [3.674, 3.586, 7.698], [0.042, 6.491, 13.157]], "Te": [[3.977, 7.128, 7.088], [6.007, 6.67, 9.051], [2.224, 3.424, 5.227], [1.104, 10.095, 0.911], [0.082, 4.877, 2.647], [1.671, 6.969, 4.59], [14.022, 13.157, 3.267], [4.014, 12.372, 2.328], [9.489, 3.304, 2.633], [6.687, 0.373, 2.009], [4.435, 2.497, 14.305], [9.21, 5.847, 1.522], [8.776, 0.628, 5.529], [1.938, 14.44, 3.928], [10.046, 13.912, 1.805], [12.645, 14.957, 7.443], [4.382, 14.819, 5.767], [5.71, 5.694, 4.368], [4.204, 12.439, 10.147], [6.125, 6.192, 13.613], [4.19, 9.317, 13.236], [9.018, 1.078, 13.728], [14.708, 3.109, 9.479], [4.626, 8.279, 2.667], [8.465, 9.711, 7.27], [0.275, 3.367, 13.759], [9.16, 5.589, 5.823], [7.526, 12.573, 7.674], [7.629, 9.976, 11.209], [3.225, 0.815, 8.538], [0.092, 13.867, 10.676], [4.746, 4.403, 2.026], [13.213, 12.695, 14.03], [11.158, 6.701, 7.548], [3.079, 1.356, 11.33], [0.402, 13.486, 0.398], [6.359, 3.146, 10.814], [13.544, 9.445, 5.137], [6.55, 0.255, 7.606], [13.549, 7.271, 9.463], [12.797, 6.293, 3.315], [6.132, 3.477, 6.222], [13.238, 1.736, 12.566], [6.649, 12.847, 13.86], [10.629, 11.679, 5.31], [11.075, 14.46, 11.46], [10.359, 2.941, 9.095], [1.117, 9.668, 4.499], [0.163, 6.509, 7.056], [11.17, 10.486, 12.584], [11.563, 9.841, 1.75], [2.388, 13.187, 13.432], [7.777, 11.025, 3.172], [11.993, 0.876, 14.897], [6.663, 0.644, 12.153], [12.951, 5.026, 10.983], [0.384, 1.367, 5.288], [9.802, 3.943, 13.327], [9.577, 7.468, 3.898], [12.861, 6.658, 14.826], [8.934, 6.556, 10.321], [8.129, 8.637, 14.895], [9.353, 0.431, 9.532], [0.169, 9.457, 11.97], [2.772, 5.518, 11.116], [2.594, 1.109, 1.815], [12.894, 11.03, 8.906], [12.544, 3.155, 5.862], [2.408, 8.882, 8.691], [4.521, 11.121, 5.896], [13.763, 2.529, 1.723], [11.073, 0.481, 3.807], [1.28, 12.729, 6.998], [10.874, 6.708, 12.641], [1.839, 7.409, 0.215]]}}, "structure_relaxed_by_dft": {"cubic_cell_side_angstrom": 15.144, "positions_angstrom": {"Ge": [[8.806, 4.054, 10.908], [11.767, 12.251, 2.811], [9.93, 13.694, 6.614], [12.163, 3.902, 3.339], [1.515, 3.352, 11.368], [2.052, 10.634, 13.585], [6.26, 13.476, 3.873], [12.675, 13.532, 9.808], [0.214, 15.142, 8.034], [12.882, 5.671, 6.284], [4.673, 14.364, 0.43], [5.626, 11.312, 12.111], [4.554, 10.443, 8.449], [0.55, 11.534, 9.477], [6.692, 9.244, 8.962]], "Sb": [[4.759, 1.808, 3.636], [13.529, 12.103, 6.166], [6.358, 9.165, 4.821], [6.001, 10.259, 0.917], [6.891, 3.9, 0.17], [13.559, 9.965, 14.385], [9.788, 10.947, 14.995], [3.554, 5.07, 13.891], [3.251, 3.636, 7.657], [0.075, 6.496, 13.159]], "Te": [[3.883, 7.092, 7.074], [6.18, 6.699, 9.049], [1.999, 3.361, 5.087], [1.231, 10.208, 0.898], [15.113, 6.512, 2.221], [1.701, 6.925, 4.696], [14.099, 13.263, 3.325], [4.177, 12.468, 2.356], [9.738, 3.341, 2.54], [6.778, 0.429, 2.029], [4.525, 2.417, 14.323], [9.276, 5.885, 1.459], [8.826, 0.589, 5.417], [2.022, 14.377, 3.952], [10.053, 13.824, 1.626], [12.383, 14.811, 7.429], [4.555, 14.857, 5.842], [5.615, 5.552, 4.496], [4.265, 12.456, 10.159], [6.166, 6.109, 13.699], [4.289, 9.324, 13.244], [8.831, 0.983, 13.728], [14.784, 3.106, 9.62], [4.76, 8.278, 2.522], [8.561, 9.731, 7.238], [0.561, 3.338, 13.844], [9.004, 5.642, 5.777], [7.798, 12.645, 7.732], [7.738, 10.166, 11.14], [2.922, 0.842, 8.476], [0.004, 13.999, 10.635], [4.681, 4.388, 2.052], [13.438, 12.777, 14.187], [10.866, 6.671, 7.615], [3.166, 1.335, 11.262], [0.614, 13.351, 0.543], [6.42, 3.076, 10.812], [13.695, 9.45, 4.956], [6.656, 0.249, 7.711], [13.347, 7.272, 9.659], [12.589, 6.513, 3.772], [5.846, 3.453, 6.394], [13.517, 1.827, 12.867], [6.716, 12.924, 13.87], [10.671, 11.576, 5.171], [10.957, 14.677, 11.651], [10.346, 3.166, 8.967], [1.308, 9.647, 4.794], [15.015, 6.613, 7.542], [11.296, 10.525, 12.645], [11.651, 9.855, 1.728], [2.444, 13.228, 13.507], [7.788, 11.012, 3.125], [12.719, 1.07, 0.338], [6.711, 0.476, 12.027], [13.029, 4.889, 11.225], [0.276, 1.18, 5.115], [9.841, 3.813, 13.347], [9.009, 7.529, 3.794], [13.046, 6.611, 15.036], [8.71, 6.655, 10.775], [8.165, 8.65, 14.874], [9.477, 0.618, 9.594], [0.245, 9.495, 11.994], [2.81, 5.604, 11.145], [2.636, 1.031, 1.824], [12.98, 10.992, 8.947], [12.569, 3.097, 5.822], [2.554, 8.8, 8.871], [4.498, 11.11, 5.924], [14.067, 3.04, 1.743], [11.013, 0.44, 3.6], [1.179, 12.785, 7.001], [10.954, 6.598, 12.806], [1.978, 7.455, 0.147]]}}, "run_times": ["melt and quench on a learned NEP in LAMMPS, and an anneal on PET-MAD-S 1.6, 6 runs (100 atoms): 997 to 1,146 s each on 4 vCPUs (AMD EPYC).", "r²SCAN+rVV10 relaxation in VASP, 6 runs (100 atoms): 805 to 3,038 s each on 16 vCPUs (AMD EPYC).", "a step, with no result, 4 runs: 75 to 145 s each on 16 vCPUs (AMD EPYC, Intel Xeon).", "r²SCAN+rVV10 elastic constants in VASP, 6 runs (100 atoms): 1,073 to 1,775 s each on 16 vCPUs (AMD EPYC, Intel Xeon).", "HSE06 levels in VASP, 4 runs (100 atoms): 260 to 414 s each on 16 vCPUs (AMD EPYC).", "r²SCAN optical spectrum in VASP, 4 runs (100 atoms): 587 to 1,019 s each on 16 vCPUs (AMD EPYC, Intel Xeon)."]}